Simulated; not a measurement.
{"formula": "Ba3SrSi2", "space_group": "Pmc2_1", "property": "Seebeck coefficient against doping and temperature", "of": {"carriers": "electrons"}, "method": {"name": "Boltzmann equation at a constant relaxation time, on r²SCAN's bands with spin–orbit coupling", "program": "The DFT code and BoltzTraP2 26.3.1", "known_error": "In our tests on 18 doped crystals with gaps under 1 eV in r²SCAN, it missed 76 measured coefficients by 24 μV/K in the median, and nine in ten by under 100. Our checks add no k-points between the lines that a note describes, so a value can occasionally be off by several times what they show, above all where many bands cross near an edge, as in a supercell."}, "notes": ["The undoped values hang on the gap, and the coefficient above all on the assumption that electrons and holes have the same relaxation time. At 300 K they hold only for a perfect crystal, since a real one's defects can outnumber so few carriers.", "Each mass is that of one parabolic band with as many electrons and the same conductivity or Seebeck coefficient. Those are of the electrons alone, and count the undoped crystal's own among them.", "The values without an axis are for grains of all orientations side by side.", "While one sign of carrier conducts, the coefficient depends on how the relaxation time changes with energy, and not on its length. The second set of values has scattering in proportion to the density of states, which in doped crystals missed measurements by more, nearly always falling short, and sometimes had the wrong sign.", "Doping only moves the Fermi level in the static crystal's bands, which is crude at 10²¹ per cm³. Phonon drag and polarons are left out, and whether the crystal can be so doped or so heated isn't calculated."], "caution": "Some of these results are doubtful; see the notes after them.", "structure": {"cell": {"a": 5.372, "b": 10.114, "c": 8.278}, "sites": [["Ba", "2a", 0, 0.0798, 0], ["Ba", "2a", 0, 0.3345, 0.3673], ["Ba", "2b", 0.5, 0.1685, 0.6642], ["Sr", "2b", 0.5, 0.4166, 0.0308], ["Si", "2a", 0, 0.3514, 0.7741], ["Si", "2b", 0.5, 0.1528, 0.2586]], "relaxed_in": "r²SCAN", "starting_structure": "a calculated one from the Alexandria database"}, "values": {"net_doping_per_cm3": [1e+18, 1e+19, 1e+20, 1e+21], "seebeck_coefficient_microvolt_per_K": {"300 K": [-423, -232, -83, -36], "600 K": [-249, -320, -156, -72], "900 K": [-123, -214, -215, -103]}, "seebeck_coefficient_with_scattering_by_density_of_states_microvolt_per_K": {"300 K": [-371, -181, -43, 15], "600 K": [-327, -260, -89, 20], "900 K": [-219, -230, -130, 5]}, "seebeck_coefficient_by_axis_microvolt_per_K": {"a": {"300 K": [-419, -228, -77, -6], "600 K": [-170, -305, -140, -38], "900 K": [-37, -145, -186, -68]}, "b": {"300 K": [-444, -252, -99, -34], "600 K": [-288, -345, -175, -57], "900 K": [-173, -251, -226, -83]}, "c": {"300 K": [-414, -223, -76, -57], "600 K": [-307, -316, -155, -104], "900 K": [-173, -250, -231, -138]}}, "conductivity_over_relaxation_time_1e18_per_ohm_m_s": {"300 K": [0.046, 0.45, 3.9, 24], "600 K": [0.087, 0.4, 3.6, 22], "900 K": [0.54, 0.66, 3.1, 20]}, "conductivity_over_relaxation_time_by_axis_1e18_per_ohm_m_s": {"a": {"300 K": [0.051, 0.5, 4.1, 16], "600 K": [0.1, 0.42, 3.6, 15], "900 K": [0.59, 0.69, 2.9, 14]}, "b": {"300 K": [0.033, 0.33, 3.5, 29], "600 K": [0.072, 0.35, 3.4, 25], "900 K": [0.48, 0.61, 3.1, 21]}, "c": {"300 K": [0.054, 0.52, 4.1, 27], "600 K": [0.087, 0.43, 3.7, 27], "900 K": [0.54, 0.69, 3.3, 26]}}, "undoped_seebeck_coefficient_microvolt_per_K": {"300 K": -102, "600 K": -90, "900 K": -110}, "undoped_seebeck_coefficient_with_scattering_by_density_of_states_microvolt_per_K": {"300 K": -398, "600 K": -270, "900 K": -216}, "undoped_seebeck_coefficient_by_axis_microvolt_per_K": {"a": {"300 K": 102, "600 K": 10, "900 K": -22}, "b": {"300 K": null, "600 K": -134, "900 K": -161}, "c": {"300 K": -411, "600 K": -183, "900 K": -161}}, "undoped_conductivity_over_relaxation_time_1e18_per_ohm_m_s": {"300 K": 0.00044, "600 K": 0.072, "900 K": 0.53}, "undoped_conductivity_over_relaxation_time_by_axis_1e18_per_ohm_m_s": {"a": {"300 K": 0.00062, "600 K": 0.089, "900 K": 0.58}, "b": {"300 K": 0.00031, "600 K": 0.059, "900 K": 0.47}, "c": {"300 K": 0.0004, "600 K": 0.068, "900 K": 0.53}}, "undoped_carriers_of_each_sign_per_cm3": {"300 K": 5500000000000000.0, "600 K": 1.1e+18, "900 K": 1.1e+19}, "fermi_level_above_the_conduction_band_bottom_eV": {"300 K": [-0.06, 0.0, 0.12, 0.37], "600 K": [-0.16, -0.06, 0.09, 0.35], "900 K": [-0.15, -0.12, 0.04, 0.32]}, "conductivity_mass_in_electron_masses": {"300 K": [0.61, 0.62, 0.72, 1.2], "600 K": [0.71, 0.71, 0.79, 1.3], "900 K": [0.85, 0.85, 0.92, 1.4]}, "seebeck_mass_in_electron_masses": {"300 K": [0.58, 0.58, 0.63, 1.2], "600 K": [0.64, 0.64, 0.7, 1.2], "900 K": [0.76, 0.76, 0.82, 1.2]}, "highest_power_factor_over_relaxation_time_1e10_W_per_m_K2_s": {"300 K": 3.4, "600 K": 12, "900 K": 22}, "doping_at_that_power_factor_per_cm3": {"300 K": 8e+20, "600 K": 1e+21, "900 K": 1e+21}, "seebeck_coefficient_at_that_power_factor_microvolt_per_K": {"300 K": -41, "600 K": -72, "900 K": -104}, "with_a_coefficient_of_at_least_100_microvolt_per_K": {"highest_power_factor_over_relaxation_time_1e10_W_per_m_K2_s": {"300 K": 3.0, "600 K": 9.9}, "doping_at_that_power_factor_per_cm3": {"300 K": 4e+19, "600 K": 3e+20}, "seebeck_coefficient_at_that_power_factor_microvolt_per_K": {"300 K": -135, "600 K": -100}}, "gap_of_these_bands_eV": 0.42}, "ground_state": {"method": "r²SCAN", "program": "dft", "energy_above_hull_meV_per_atom": 34, "magnetic_order": "none"}, "notes_on_the_results": {"notes": ["The undoped crystal's own electrons and holes change the coefficient by 10 μV/K or more up to 10¹⁸ per cm³ at 600 K and up to 10¹⁹ at 900 K, and the second set's often at heavier doping and lower temperature too. Those values hang on the gap, and on giving electrons and holes the same relaxation time. r²SCAN usually makes a gap too narrow. HSE06 gives these bands a gap of 0.60 eV.", "The bands have a gap of 0.42 eV, against a gap of 0.41 eV without spin–orbit coupling.", "Within 0.3 eV of their bottom, the conduction bands have minima at Γ (one valley) and at a point near k = (0.4, 0, 0) (2 valleys, in one spin–orbit branch, 0.29 eV higher). Here k is in the reciprocal axes of the conventional cell. Valleys with a barrier of under 15 meV between them count as one. Where the coupling parts the spins, a valley that is named for a point may lie beside it. Where two bands cross, the interpolation can make the crossing look like a valley.", "The sums count the calculated bands' states within 1.2 eV of the band edges, with BoltzTraP2's limit on the Fermi function's argument (fd._FD_XMAX) set to 60. For the second set, our script finds the mean squared velocity at each energy in bins of 0.005 meV, on up to eight randomly shifted k-meshes.", "BoltzTraP2 interpolated the bands from 301 k-points that symmetry leaves distinct, and misses further points near the edges by about 1 meV. The crystal's lattice planes lie up to 10.1 Å apart, so each k-point near a band edge was put on a line of 12 across the zone, at right angles to those planes. As a check, the sums were repeated with lines of half as many, and with a Fourier series that is smoother from one line to the next, each time with other random shifts. That changes the given tables of Seebeck coefficients and conductivities by 5% or less, with a coefficient's size taken as at least 86 μV/K and at most 500. Any that it changes by over 5%, or doesn't give, is null, as is an axis's coefficient wherever its conductivity is. So is any mass or power factor that rests on one, or itself changes by over 10%, or whose best doping isn't settled.", "The highest power factor is sought among the dopings of 10¹⁷ to 10²¹ per cm³ that give the coefficient the carriers' own sign, and leave the Fermi level within 0.5 eV of the gap. At 600 K it is still rising at one of those limits. At 300 and 600 K its coefficient is under 100 μV/K in size, so the carriers' own conduction of heat would leave a poor thermoelectric.", "The remaining notes are on the crystal's structure and ground state.", "In r²SCAN, a gap as narrow as this crystal's is often half the real one, or less."]}, "run_times": {"this_property": ["r²SCAN+SOC single point with band energies, 3 runs (12 atoms, 54 k-points): from 21 s (bands at 24 k-points) to 56 s (bands at 66 k-points) on 16 vCPUs, summing to 2.2 min.", "r²SCAN+SOC single point with band energies (12 atoms, 54 k-points, bands at 205 k-points): 3.0 min on 16 vCPUs (Intel Xeon).", "BoltzTraP2, band interpolation and Boltzmann transport, 3 runs (12 atoms, 36 bands): from 17 s (301 irreducible k-points) to 27 s (202 irreducible k-points) on 4 vCPUs (AMD EPYC), summing to 63 s.", "BoltzTraP2, band interpolation and search for valleys (12 atoms, 36 bands, 102 irreducible k-points): 2 s on 4 vCPUs (Intel Xeon).", "Together these used 87 vCPU-minutes."]}}